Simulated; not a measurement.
{"formula": "Cs2Pu3O8(SeO3)2", "space_group": "P-1", "property": "magnetic ground state among collinear orders", "method": {"name": "r²SCAN+U (U = 1 eV on Pu)", "program": "dft", "known_error": "Our tests don't give its error for the magnetic order of a compound of Np or Pu, and it can choose the wrong order, or give one to a crystal that really has none."}, "notes": ["The moments are spins alone, and a site's is that within a sphere whose radius is about 0.4 of its atom's shortest bond.", "A label such as Pu1 counts that element's sites, in the structure's order.", "The values with spin–orbit coupling rest on a further run, with no atom moved and the spins started along c. All the others leave it out. A small change in an actinide's spin doesn't show that the coupling matters little.", "The moments on plutonium are the spins alone, without the orbital moment, which opposes the spin and is usually as large or larger. The real moments on plutonium, and their order, may be quite different, or they may vanish."], "caution": "Some of these results are doubtful; see the notes after them.", "structure": {"cell": {"a": 6.933, "b": 7.643, "c": 8.722, "alpha": 111.86, "beta": 99.46, "gamma": 101.56}, "sites": [["Cs", "2i", 0.2812, 0.6592, 0.1926], ["Pu", "1a", 0, 0, 0], ["Pu", "2i", 0.4064, 0.8049, 0.7803], ["Se", "2i", 0.1451, 0.3171, 0.4307], ["O", "2i", 0.0379, 0.7111, 0.7423], ["O", "2i", 0.072, 0.1851, 0.9272], ["O", "2i", 0.2791, 0.5542, 0.4959], ["O", "2i", 0.3131, 0.967, 0.017], ["O", "2i", 0.2785, 0.1845, 0.3118], ["O", "2i", 0.3688, 0.9756, 0.6953], ["O", "2i", 0.4351, 0.6238, 0.8561]], "relaxed_in": "r²SCAN+U (U = 1 eV on Pu)", "starting_structure": "a guess, made by putting other elements into another crystal's structure, and relaxing or resizing it with learned potentials"}, "values": {"magnetic_order": "ferromagnetic", "kind_of_order_is_decided_in_this_method": false, "net_moment_μB_per_formula_unit": 6.0, "magnetisation_T": 0.17, "site_moments_μB": {"Pu1": 1.72, "Pu2": 1.67, "O2": -0.11, "O4": -0.05, "O6": -0.11, "O7": -0.1}, "with_spin_orbit": {"sizes_of_spin_moments_μB": {"Pu": 1.56}, "net_spin_moment_μB_per_formula_unit": 5.62}, "without_it_on_the_same_k_points": {"sizes_of_spin_moments_μB": {"Pu": 1.69}, "net_spin_moment_μB_per_formula_unit": 6.0}, "list_of_orders": [{"order": "spins opposed in none of the Pu2–Pu2 pairs at 3.68 Å, none at 5.90 Å and all at 6.77 Å", "energy_meV_per_magnetic_atom": 0.0}, {"order": "parallel spins", "energy_meV_per_magnetic_atom": 0}, {"order": "spins opposed in none of the Pu2–Pu2 pairs at 3.68 Å, all at 5.90 Å and all at 6.77 Å", "energy_meV_per_magnetic_atom": 0.1}, {"order": "spins opposed in none of the Pu2–Pu2 pairs at 3.68 Å, all at 5.90 Å and none at 6.77 Å", "energy_meV_per_magnetic_atom": 0.2}, {"order": "spins opposed in all of the Pu2–Pu2 pairs at 3.68 Å, none at 5.90 Å and none at 6.77 Å", "energy_meV_per_magnetic_atom": 4.4}]}, "ground_state": {"method": "r²SCAN+U", "program": "dft", "energy_above_hull_meV_per_atom": 39}, "notes_on_the_results": {"notes": ["By their coarse meshes of k-points, the list's energies can be several meV off.", "The crystal's relaxation moved far from the starting structure.", "The magnetic order is undecided, since the lowest states are too close to rank with confidence. One of them has opposed spins and no net moment, and the values are for another.", "This is the lowest state found from 19 collinear starts. The list's distances and energies, per Pu, are from rougher runs with fewer k-points, on the structure relaxed from parallel spins. With the full k-points, and relaxed only where that promised a gain, the best other state lies within 0.1 meV per Pu of it. In the rougher runs, an opposed order at +2.3 meV per Pu has a gap in r²SCAN+U that is 0.09 eV wider than parallel spins'. The list leaves out further states, from +2.3 up.", "The electrons with a U may settle in several states, and this is the lowest that a search found in this cell."]}}